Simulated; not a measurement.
{"formula": "Sc2TeSe2", "space_group": "Immm", "property": "electric field gradients and quadrupole couplings", "method": {"name": "r²SCAN+rVV10", "program": "dft", "known_error": "In our tests on 74 crystals, 83 quadrupole couplings of various elements lay typically 10% from the measured ones, and within 25% four times in five, though small ones can be far off."}, "notes": ["The gradients are for atoms at rest. Vzz is the tensor's principal value of largest size. A coupling is the size of eQVzz/h, for the isotope's tabulated quadrupole moment Q (Stone, IAEA, INDC(NDS)-0833, 2021).", "Spin–orbit coupling is left out, which can move the gradients at and beside Te. In our tests it moved some heavy elements' by next to nothing, and Bi's in Bi₂Se₃ by over half.", "The remaining notes are on the crystal's structure and ground state.", "Without spin–orbit coupling, a narrow gap in r²SCAN+rVV10 of a compound of Sb, Te, Hg or Tl can be too wide as well as too narrow.", "With spin–orbit coupling a gap in r²SCAN+rVV10 is usually too narrow, so it needn't be nearer the real one than the gap without."], "values": {"sites": {"Sc": {"Vzz_1e21_V_per_m2": -0.27, "asymmetry": 0.57, "Vzz_axis": "along a", "isotope": "45Sc", "quadrupole_coupling_size_MHz": 1.45, "highest_NQR_line_MHz": 0.3}, "Te": {"Vzz_1e21_V_per_m2": -10.3, "asymmetry": 0.26}, "Se": {"Vzz_1e21_V_per_m2": 1.68, "asymmetry": 0.26}}}, "structure": {"cell": {"a": 3.96, "b": 5.354, "c": 12.523}, "sites": [["Sc", "4i", 0, 0, 0.1687], ["Te", "2b", 0, 0.5, 0.5], ["Se", "4j", 0.5, 0, 0.3143]], "relaxed_in": "r²SCAN+rVV10", "starting_structure": "a calculated one, made by putting other elements into a structure from the Materials Project or the Crystallography Open Database and relaxing it with the learned potential PET-OMat"}, "ground_state": {"method": "r²SCAN+rVV10", "program": "dft", "energy_above_hull_meV_per_atom": 33, "magnetic_order": "none"}, "run_times": {"this_property": ["r²SCAN+rVV10 single point with electric field gradients (5 atoms, 320 k-points): 15 s on 4 vCPUs (Intel Xeon)."]}}